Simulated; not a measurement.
{"subject": "InP with C on 6.25% of the P sites (1.2×10²¹ cm⁻³)", "series": ["Dopants on 6.25% of the P sites of InP (1.2×10²¹ cm⁻³)", "C on P in InP"], "host": {"name": "InP", "space_group": "F-43m", "conventional_vectors_ang": {"a": [5.886, 0.0, 0.0], "b": [0.0, 5.886, 0.0], "c": [0.0, 0.0, 5.886]}, "about": "Its lattice was relaxed beforehand in our DFT code, with r²SCAN+rVV10.", "conduction_edge_at": "Γ", "valence_edge_at": "Γ"}, "cell": {"about": "One neutral dopant in a periodic cell with the undoped lattice, so the dopants form an ordered array, all of them substitutional, with no pairs, clusters or compensating defects. It doesn't show whether so much can be dissolved, or how much of it would be active in a real sample. In particular, one neutral dopant can't form a negative DX centre by taking another's electron.", "formula": "In16P15C", "nearest_dopants_apart_ang": 10.2, "vectors_ang": [[-5.886, 5.886, 5.886], [5.886, -5.886, 5.886], [5.886, 5.886, -5.886]]}, "structure": {"method": "r²SCAN in VASP 6.6.1 (our patched build), on a k-mesh of 3×3×3, through Γ, with our own optimiser. PBEsol first relaxed 6 starts with no symmetry in a cell of 64 atoms: the dopant on its site, with its neighbours moved out or in, with a bond broken in either of two ways, and shaken. r²SCAN then relaxed the lowest few there, each with the symmetry that it nearly had, and the best once more with no symmetry and a bond stretched. The lowest, and up to three others that might be lower at this concentration, were then relaxed in this cell. A form with less symmetry is taken only if it's lower by about 0.03 eV. In r²SCAN, a dopant whose valence differs from the replaced atom's began with a moment, and unless one is given lost it, or was lower without it. A hybrid's own relaxation, which wasn't run, might trap a carrier that this leaves free.", "site": "P site, beside 4 In", "point_group": "-43m", "keeps_the_site's_symmetry": true, "dopant's_move_ang": 0.0, "bonds_ang": ["In 2.229", "In 2.229", "In 2.229", "In 2.229"], "the_replaced_atom's_bonds_ang": ["In 2.549", "In 2.549", "In 2.549", "In 2.549"], "atoms_near_the_dopant_ang": ["C 0.000 0.000 0.000", "In -1.287 1.287 1.287", "In -1.287 -1.287 -1.287", "In 1.287 -1.287 1.287", "In 1.287 1.287 -1.287", "P 0.019 -2.899 2.899", "P 0.019 2.899 -2.899", "P -2.899 0.019 2.899", "P 2.899 2.899 -0.019", "P 2.899 -0.019 2.899", "P -2.899 2.899 0.019", "P -0.019 2.899 2.899", "P -0.019 -2.899 -2.899", "P 2.899 0.019 -2.899", "P 2.899 -2.899 0.019", "P -2.899 -0.019 -2.899", "P -2.899 -2.899 -0.019"]}, "lattice_strain": {"method": "r²SCAN in VASP 6.6.1 (our patched build): the doped cell's stress, less the undoped cell's and corrected for the plane waves' cutoff and the forces left on its atoms, over the host's stiffness. This is the strain that would free the cell, to first order, averaged over the dopant's orientations. It includes the free carriers' own effect. The bands below are at the undoped lattice, and the gap's further change is the undoped host's under this strain, in r²SCAN.", "known_error": "Against measured lattices, for 17 dopants in Si, Ge, diamond, GaAs, GaSb and two oxides, the median error in the strain over the dopants' density was 0.25 Å³, or 9%, with every sign right, which passed our check. In those oxides, Nb's in SrTiO₃ was 1% too large, and Sn's in In₂O₃ 37% too small. It has no layered host.", "mean_linear_strain_percent": -0.871, "linear_strain_over_the_dopants'_density_ang3": -7.1, "gap's_further_change_eV": 0.153}, "bands": {"method": "Each method is a self-consistent run in VASP 6.6.1 (our patched build) on the structure above, with a Gaussian smearing of 0.08 eV and no spin–orbit coupling. Our own script unfolds its orbitals by projecting them on the host's Bloch states. A doped cell's band edge is where most of the weight of the host's edge state has gone, so the dopant's own states may lie in the gap beyond it. Where the dopant splits degenerate states, an edge or valley is the mean of those that fold onto one k-point of the cell. Changes are from the same cell with no dopant, and an edge's own shift is against the mean potential at the cores of the host's atoms beyond the dopant's neighbours. A share on an atom is that of the weight within all the atoms' spheres. Carriers count as free where over half of their orbital (or 35%, if that gives a whole number of them) lies on the host's few states nearest the edge, or nearly all on its nearest dozen, and the edge itself holds some. Two filled orbitals that share one such state evenly count as one. The plane waves reach 430 eV, with the PAW files C_GW, In_d_GW and P_GW. The undoped host's Fermi surface for that many carriers comes from fine k-meshes of its primitive cell, in the same method, at 0 K, and gives the rigid bands' values. The unfolded band's shift and slope at 4 pairs of k-points then give the values with the dopant, and those with the same carriers in a uniform background in its place. Those points lie away from the array's Bragg planes, on HSE06's surface for the nearest of 0.5, 1, 2 or 3 carriers in the cell. An ordered array also slows an orbital just by mixing in the host's states that it folds nearby, as a random alloy wouldn't. So the slope is divided by that which the same mixture of up to 14 of the nearest would have in the rigid bands. The Fermi level and the edges keep the array's repulsion between those states, except among nearly level ones, whose mean is taken. The optical mass is ne²/ε₀ωp², with ωp unscreened, so a measured plasma edge lies lower by about √ε∞. It has no enhancement by phonons. None of these functionals has the carriers' dynamical screening, which narrows a real doped crystal's gap, and only the hybrid has part of their exchange. The absorption edge is the lowest vertical transition that the carriers don't block, whether or not it's allowed, with no excitons or band tails. The band that holds no carriers is taken to shift as its edge does. The array folds host states near the valence edge onto each other, and the dopant's self-consistent potential mixes them. The scattering potential is the root-mean-square matrix element between those that first become nearly level, about 0.25 eV from the edge and 0.76 Å⁻¹ apart, times the cell's volume. Where a second band is nearly level at the same wavevector, the mean includes the element with it too, which may be zero by symmetry. In the Born approximation the rate of scattering between them goes as its square. It isn't a mobility, and says nothing of scattering between other states. It's left out where the dopant mixes them strongly with further levels.", "known_error": "The masses missed our check against measured plasma energies: for 10 pairs of host and dopant, HSE06's median error was 32%, and the meta-GGAs' 19 to 34%. In HSE06, Mo in In₂O₃ got no mass, and counts as a miss. P in Ge was within 1%, Sn in In₂O₃ about 10% too light, C in GaAs 45% too heavy, and Nb in SrTiO₃ 65% too light. Two labs' masses for Al in ZnO themselves differ by a factor of 1.8. The rise of the absorption edge, or of the Fermi level over the valence edge, missed our check: for 10 donors in oxides and GaN, HSE06's was always above the measured one, by a median of 0.24 eV, or 82%, and the meta-GGAs' by 0.23 to 0.29 eV. It had the right order in 39 of the 41 pairs of one lab's samples that differ by over 0.05 eV. The gap's narrowing by carriers missed our check: for Si in β-Ga₂O₃ and Zn in GaAs, HSE06 gave only about 12% of that inferred from measurements, and the meta-GGAs about 5%. In our tests on F in ZnO and Al in Si, a cutoff of 620 eV with finer grids moved the meta-GGAs' change of gap, Fermi level and mass by at most 1%. For Al in 54 atoms of Si, a finer k-mesh moved HSE06's by 3%, 1% and under 1%. The array's shape matters. For 147 dopants in two shapes of cell, scaled to one concentration, r²SCAN's change of gap differed by a median of 0.012 eV (28% of it), and for one in ten by over 0.04 eV, or more than its own size. Between two shapes of cell, for 120 donors and acceptors in r²SCAN, the dopant's effect on the Fermi level differed by a median of 0.006 eV (2% of its depth), and for one in ten by over 0.04 eV (9%). Its effect on the mass differed by under 4% of the mass for nine in ten. ", "HSE06, a screened hybrid": {"k_mesh": "2×2×2, shifted off Γ", "spin": "It was run without spin.", "outcome": "Each dopant gives 1 free hole to the host's valence band, or 1.2×10²¹ cm⁻³.", "undoped_gap_eV": 1.393, "gap_change_eV": -0.223, "conduction_edge": {"shift_eV": -0.113, "weight_kept_percent": 96, "on_the_dopant_percent": 4.2}, "valence_edge": {"shift_eV": 0.11, "weight_kept_percent": 98, "on_the_dopant_percent": 5.0}, "free_holes": {"with_the_dopant": {"fermi_level_below_the_valence_edge_eV": 0.279, "fermi_level_below_the_conduction_edge_eV": 1.449, "absorption_edge's_rise_eV": 0.277, "optical_mass_in_electron_masses": 0.528, "unscreened_plasma_energy_eV": 1.79}, "undoped_in_a_uniform_background": {"gap_change_eV": -0.009, "fermi_level_below_the_valence_edge_eV": 0.289, "absorption_edge's_rise_eV": 0.501, "optical_mass_in_electron_masses": 0.517, "unscreened_plasma_energy_eV": 1.81}, "undoped_with_rigid_bands": {"fermi_level_below_the_valence_edge_eV": 0.284, "absorption_edge's_rise_eV": 0.506, "optical_mass_in_electron_masses": 0.516, "unscreened_plasma_energy_eV": 1.81, "states_at_the_fermi_level_per_eV_cm3": 6.8e+21}}, "band_at_the_fermi_surface": {"slope_over_the_undoped_band's": 0.98, "at_each_pair_of_k_points": [0.99, 0.98, 0.97, 0.97], "with_only_the_seven_nearest_put_down_to_the_array": 0.98, "with_the_array's_own_slowing": 0.98, "weight_kept_percent": 98, "on_the_dopant_percent": 5.2, "mostly_in_its_shell": "p", "on_the_replaced_atom_when_undoped_percent": 4.6}, "scattering_potential_for_holes_eV_ang3": 10.0}, "r²SCAN, a meta-GGA": {"k_mesh": "6×6×6, shifted off Γ", "spin": "It was run without spin.", "outcome": "Each dopant gives 1 free hole to the host's valence band, or 1.2×10²¹ cm⁻³.", "gap_change_eV": -0.197, "conduction_edge": {"shift_eV": -0.118, "weight_kept_percent": 96, "on_the_dopant_percent": 4.1}, "valence_edge": {"shift_eV": 0.079, "weight_kept_percent": 98, "on_the_dopant_percent": 5.2}, "free_holes": {"with_the_dopant": {"fermi_level_below_the_valence_edge_eV": 0.26, "fermi_level_below_the_conduction_edge_eV": 1.146, "absorption_edge's_rise_eV": 0.28, "optical_mass_in_electron_masses": 0.552, "unscreened_plasma_energy_eV": 1.75}, "undoped_in_a_uniform_background": {"gap_change_eV": 0.024, "fermi_level_below_the_valence_edge_eV": 0.271, "absorption_edge's_rise_eV": 0.511, "optical_mass_in_electron_masses": 0.54, "unscreened_plasma_energy_eV": 1.77}, "undoped_with_rigid_bands": {"fermi_level_below_the_valence_edge_eV": 0.273, "absorption_edge's_rise_eV": 0.49, "optical_mass_in_electron_masses": 0.534, "unscreened_plasma_energy_eV": 1.78, "states_at_the_fermi_level_per_eV_cm3": 7.1e+21}, "rigid_bands'_change_with_spin_orbit_coupling": {"fermi_level's_depth_eV": 0.029, "optical_mass_percent": 4}}, "band_at_the_fermi_surface": {"slope_over_the_undoped_band's": 0.97, "at_each_pair_of_k_points": [0.97, 0.97, 0.96, 0.96], "with_only_the_seven_nearest_put_down_to_the_array": 0.97, "with_the_array's_own_slowing": 0.96, "weight_kept_percent": 97, "on_the_dopant_percent": 5.5, "mostly_in_its_shell": "p", "on_the_replaced_atom_when_undoped_percent": 4.6}, "scattering_potential_for_holes_eV_ang3": 12.0}, "TASK, a meta-GGA made for band gaps": {"k_mesh": "6×6×6, shifted off Γ", "spin": "It was run without spin.", "outcome": "Each dopant gives 1 free hole to the host's valence band, or 1.2×10²¹ cm⁻³.", "gap_change_eV": -0.262, "conduction_edge": {"shift_eV": -0.174, "weight_kept_percent": 94, "on_the_dopant_percent": 5.4}, "valence_edge": {"shift_eV": 0.088, "weight_kept_percent": 98, "on_the_dopant_percent": 5.4}, "free_holes": {"with_the_dopant": {"fermi_level_below_the_valence_edge_eV": 0.272, "fermi_level_below_the_conduction_edge_eV": 1.846, "absorption_edge's_rise_eV": 0.212, "optical_mass_in_electron_masses": 0.531, "unscreened_plasma_energy_eV": 1.78}, "undoped_in_a_uniform_background": {"gap_change_eV": 0.03, "fermi_level_below_the_valence_edge_eV": 0.283, "absorption_edge's_rise_eV": 0.515, "optical_mass_in_electron_masses": 0.52, "unscreened_plasma_energy_eV": 1.8}, "undoped_with_rigid_bands": {"fermi_level_below_the_valence_edge_eV": 0.286, "absorption_edge's_rise_eV": 0.488, "optical_mass_in_electron_masses": 0.514, "unscreened_plasma_energy_eV": 1.81, "states_at_the_fermi_level_per_eV_cm3": 6.8e+21}}, "band_at_the_fermi_surface": {"slope_over_the_undoped_band's": 0.97, "at_each_pair_of_k_points": [0.97, 0.97, 0.97, 0.97], "with_only_the_seven_nearest_put_down_to_the_array": 0.97, "with_the_array's_own_slowing": 0.96, "weight_kept_percent": 97, "on_the_dopant_percent": 5.9, "mostly_in_its_shell": "p", "on_the_replaced_atom_when_undoped_percent": 4.6}, "scattering_potential_for_holes_eV_ang3": 18.0}, "LAK, a meta-GGA made for gaps and bonding": {"k_mesh": "6×6×6, shifted off Γ", "spin": "It was run without spin.", "outcome": "Each dopant gives 1 free hole to the host's valence band, or 1.2×10²¹ cm⁻³.", "gap_change_eV": -0.232, "conduction_edge": {"shift_eV": -0.141, "weight_kept_percent": 94, "on_the_dopant_percent": 4.5}, "valence_edge": {"shift_eV": 0.091, "weight_kept_percent": 98, "on_the_dopant_percent": 5.7}, "free_holes": {"with_the_dopant": {"fermi_level_below_the_valence_edge_eV": 0.246, "fermi_level_below_the_conduction_edge_eV": 1.619, "absorption_edge's_rise_eV": 0.209, "optical_mass_in_electron_masses": 0.587, "unscreened_plasma_energy_eV": 1.7}, "undoped_in_a_uniform_background": {"gap_change_eV": 0.018, "fermi_level_below_the_valence_edge_eV": 0.256, "absorption_edge's_rise_eV": 0.47, "optical_mass_in_electron_masses": 0.575, "unscreened_plasma_energy_eV": 1.71}, "undoped_with_rigid_bands": {"fermi_level_below_the_valence_edge_eV": 0.258, "absorption_edge's_rise_eV": 0.454, "optical_mass_in_electron_masses": 0.569, "unscreened_plasma_energy_eV": 1.72, "states_at_the_fermi_level_per_eV_cm3": 7.5e+21}}, "band_at_the_fermi_surface": {"slope_over_the_undoped_band's": 0.97, "at_each_pair_of_k_points": [0.97, 0.97, 0.97, 0.97], "with_only_the_seven_nearest_put_down_to_the_array": 0.97, "with_the_array's_own_slowing": 0.96, "weight_kept_percent": 96, "on_the_dopant_percent": 6.3, "mostly_in_its_shell": "p", "on_the_replaced_atom_when_undoped_percent": 4.6}, "scattering_potential_for_holes_eV_ang3": 19.0}, "agreement": "The methods agree on the number of free carriers. At the undoped lattice the gap narrows in HSE06, r²SCAN, TASK and LAK. Against the rigid bands', the optical mass changes by no more than 8% in HSE06, r²SCAN, TASK and LAK."}, "run_times": ["PBEsol relaxation of a doped cell in VASP, 6 runs (64 atoms): 171 to 372 s each on 16 vCPUs (AMD EPYC, Intel Xeon).", "r²SCAN relaxation of a doped cell in VASP, 3 runs (64 atoms): 884 to 6,988 s each on 32 vCPUs (AMD EPYC).", "r²SCAN relaxation of a doped cell in VASP (32 atoms): 182 s on 16 vCPUs (AMD EPYC).", "r²SCAN bands of the doped cell in VASP (32 atoms): 698 s on 16 vCPUs (Intel Xeon).", "r²SCAN stress of the doped cell in VASP (32 atoms): 1,008 s on 16 vCPUs (AMD EPYC).", "r²SCAN stress of the undoped cell in VASP (32 atoms): 1,008 s on 16 vCPUs (AMD EPYC).", "r²SCAN bands of the undoped cell in VASP (32 atoms): 991 s on 16 vCPUs (AMD EPYC).", "r²SCAN bands of the undoped cell with carriers in a uniform background in VASP (32 atoms): 815 s on 16 vCPUs (AMD EPYC).", "TASK bands of the doped cell in VASP (32 atoms): 896 s on 16 vCPUs (AMD EPYC).", "TASK bands of the undoped cell in VASP (32 atoms): 1,306 s on 16 vCPUs (AMD EPYC).", "TASK bands of the undoped cell with carriers in a uniform background in VASP (32 atoms): 947 s on 16 vCPUs (AMD EPYC).", "LAK bands of the doped cell in VASP (32 atoms): 943 s on 16 vCPUs (AMD EPYC).", "LAK bands of the undoped cell in VASP (32 atoms): 1,394 s on 16 vCPUs (AMD EPYC).", "LAK bands of the undoped cell with carriers in a uniform background in VASP (32 atoms): 1,735 s on 16 vCPUs (Intel Xeon).", "HSE06 bands of the doped cell in VASP (32 atoms): 1,454 s on 32 vCPUs (AMD EPYC).", "HSE06 bands of the undoped cell in VASP (32 atoms): 1,418 s on 32 vCPUs (AMD EPYC).", "HSE06 bands of the undoped cell with carriers in a uniform background in VASP (32 atoms): 1,923 s on 32 vCPUs (AMD EPYC)."]}